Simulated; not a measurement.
{"formula": "Ag2InGaTe4", "space_group": "I-4", "property": "Pockels effect", "method": {"name": "r²SCAN perturbation theory for χ⁽²⁾, the Raman tensors and the Born charges, and r²SCAN+rVV10 finite displacements for the vibrations at Γ, in a clamped cell at 0 K and at low optical frequency", "program": "The DFT code, with our own scripts for combining those by Veithen, Gonze and Ghosez's formula", "known_error": "The error of these figures isn't known, since our tests against measurement counted no such run."}, "notes": ["The values leave out spin–orbit coupling.", "The remaining notes are on the crystal's structure and ground state.", "r²SCAN+rVV10 puts Cu's and Ag's filled d levels too high, so such a compound's gap is typically 0.6 to 1.1 eV too narrow, and can close.", "With spin–orbit coupling a gap in r²SCAN+rVV10 is usually too narrow, so it needn't be nearer the real one than the gap without."], "caution": "Some of these results are doubtful; see the notes after them.", "structure": {"cell": {"a": 6.398, "c": 12.418}, "sites": [["Ag", "2a", 0, 0, 0], ["Ag", "2c", 0, 0.5, 0.25], ["In", "2b", 0, 0, 0.5], ["Ga", "2d", 0, 0.5, 0.75], ["Te", "8g", 0.2373, 0.2573, 0.8697]], "relaxed_in": "r²SCAN+rVV10", "starting_structure": "a calculated one from the Materials Project"}, "values": {"largest_r_pm_per_V": null, "largest_n3r_pm_per_V": null, "largest_n3r_over_the_permittivity_along_the_field_pm_per_V": null}, "ground_state": {"method": "r²SCAN+rVV10", "program": "dft", "energy_above_hull_meV_per_atom": 2, "magnetic_order": "none"}, "notes_on_the_results": {"notes": ["This run failed a check, so its figures are only in these notes, as calculated, and aren't given as values. In r²SCAN+rVV10 the least direct gap is only 0.69 eV, under our limit of 0.7 eV, below which a response of third order depends strongly on the gap, and may not be converged.", "The electrons' response keeps r²SCAN's own gap, which is about 0.7 eV on its k-mesh, though a mesh can miss the band edges. The cell is clamped, as above its acoustic resonances, so the part that a piezoelectric strain adds is left out.", "r in pm/V, with its electrons' and its ions' parts in brackets, and x, y and z along a, b and c: r₄₁ = +7.94 (+7.25, +0.69), r₆₃ = +7.52 (+7.37, +0.16), r₅₁ = +1.07 (+1.10, −0.03), r₁₃ = +1.03 (+1.12, −0.08), and symmetry gives the rest.", "The largest coefficient for any polarisation of the light and direction of the field is 9.09 pm/V, for light polarised at θ = 53° from z and φ = 41° from x, and a field at θ = 57° from z and φ = 41° from x. The clamped permittivity along that field is 12.1.", "Of that coefficient, taken as positive, the electrons give +8.50 pm/V and the ions +0.60. The ions' largest parts come from the vibrations at 137 cm⁻¹ (+0.37 pm/V, with its kinetic energy 59% on Te and 40% on Ag), 132 cm⁻¹ (+0.35 pm/V, with 54% on Te and 38% on Ag) and 110 cm⁻¹ (+0.23 pm/V, with 66% on Ag and 20% on Te).", "The electrons' refractive index n at low frequency is 3.124 for light polarised across c and 3.149 along it. A field E changes the refractive index n by −n³rE/2.", "The product n³r reaches 280 pm/V, for about the same light and field as r.", "The ratio of n³r to the clamped permittivity along the field reaches 23.2 pm/V, for about the same light and field as r."]}, "run_times": {"this_property": ["r²SCAN DFPT Raman tensors and χ⁽²⁾ with their ground state (8 atoms, 4×4×4 k-mesh, 7×7×7 k-mesh for the density and further k-points of its own for the field's response): 24 min on 16 vCPUs (AMD EPYC).", "r²SCAN+rVV10 finite-difference Γ-point phonons with their ground state (8 atoms, 144 k-points): 2.3 min on 16 vCPUs (AMD EPYC).", "r²SCAN DFPT permittivity and Born charges with their ground state (8 atoms, 144 k-points, further k-points of its own for the field's response): 73 s on 16 vCPUs (AMD EPYC).", "Together these used 7.2 vCPU-hours."]}}